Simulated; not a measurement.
{"formula": "TaPd3Zn2", "space_group": "P4/mmm", "property": "relaxed structure and formation energy", "method": {"name": "r²SCAN", "program": "dft", "known_error": "On alloys and other crystals with few anions or none in our tests, it missed measured formation enthalpies by 0.05 eV per atom and volumes by 1.5% on average. Its competing phases and elements may have used any of our builds. Put on one zero, their energies agreed within 0.13 meV per atom in nine of ten, but about one magnetic run in fifty ended in another state."}, "notes": ["A learned potential took the relaxation's first steps, and DFT finished it. No distortion of lower symmetry was looked for, except any that an order of spins or orbitals brings, so the crystal may be unstable against one.", "The values with spin–orbit coupling rest on a further run, with no atom moved. All the others leave it out.", "The hull is built from a list of measured and predicted phases of these elements, in the same method. Most of those were relaxed by a learned potential and then loosely by DFT, which in a few left the potential's cell as it was.", "In our tests the cohesive energies of 22 transition metals missed by 0.4 eV per atom on average, and a compound carries its elements' errors in proportion.", "The states at the Fermi level are averaged over about 0.1 eV.", "A label such as Pd1 counts that element's sites, in the structure's order.", "The formation energy is relative to bcc Ta, fcc Pd (ferromagnetic in r²SCAN, unlike the real metal; the moments lower that metal by about 10 meV per Pd atom) and hcp Zn.", "Our list of phases has no other structure of this formula, so none was compared."], "structure": {"cell": {"a": 2.862, "c": 10.709}, "sites": [["Ta", "1a", 0, 0, 0], ["Pd", "1d", 0.5, 0.5, 0.5], ["Pd", "2h", 0.5, 0.5, 0.1837], ["Zn", "2g", 0, 0, 0.3428]], "relaxed_in": "r²SCAN", "before_relaxation": {"source": "a calculated one from the Alexandria database", "space_group": "P4/mmm", "cell": {"a": 2.878, "c": 10.923}, "sites": [["Ta", "1a", 0, 0, 0], ["Pd", "1d", 0.5, 0.5, 0.5], ["Pd", "2h", 0.5, 0.5, 0.1808], ["Zn", "2g", 0, 0, 0.342]]}}, "values": {"formation_energy_eV_per_atom": -0.494, "energy_above_hull_meV_per_atom": 27, "cohesive_energy_eV_per_atom": 4.36, "band_gap_eV": 0.0, "states_at_fermi_level_per_eV_per_atom": 0.37, "unenhanced_sommerfeld_coefficient_mJ_per_K2_per_mol_of_atoms": 0.87, "density_g_per_cm3": 11.94, "volume_Å3_per_atom": 14.62, "magnetic_order": "none", "formation_energy_with_spin_orbit_eV_per_atom": -0.491, "band_gap_with_spin_orbit_eV": 0.0, "states_at_fermi_level_with_spin_orbit_per_eV_per_atom": 0.38, "dimensions_of_bonding": 3, "is_polar": false, "nearest_neighbours_Å": {"Pd–Zn": 2.63, "Ta–Pd": 2.82}, "neighbours": {"Ta": "8 Pd at 2.82 Å and 4 Ta at 2.86 Å [cuboctahedron]", "Pd1": "8 Zn at 2.63 Å and 4 Pd at 2.86 Å [cuboctahedron]", "Pd2": "4 Zn at 2.65 Å, 4 Ta at 2.82 Å and 4 Pd at 2.86 Å [cuboctahedron]", "Zn": "8 Pd (4 at 2.63 and 4 at 2.65 Å) and 4 Zn at 2.86 Å [cuboctahedron]"}, "shortest_distances_of_other_pairs_Å": {"Ta–Zn": 3.67}, "lowest_mixture_of_other_formulas": [{"formula": "PdZn", "space_group": "P4/mmm", "share_of_atoms": 0.667, "formation_energy_eV_per_atom": -0.596, "structure_is_from": "the Materials Project"}, {"formula": "TaPd", "space_group": "P4/nmm", "share_of_atoms": 0.333, "formation_energy_eV_per_atom": -0.374, "structure_is_from": "the Materials Project"}], "energy_above_that_mixture_meV_per_atom": 27}, "notes_on_the_results": {"notes": ["No lower state came from starting with parallel or opposed spins."]}, "run_times": {"relaxation_and_ground_state": ["The learned potential PET-MAD, first guess at the structure, which DFT may not use (6 atoms): 11 s on 4 vCPUs (Intel Xeon).", "r²SCAN single point, 11 runs: from 7 s (6 atoms, 392 k-points, light settings) to 27 s (12 atoms, 200 k-points, spin-polarised, light settings) on 4 vCPUs (AMD EPYC), summing to 2.4 min.", "r²SCAN relaxation (6 atoms, 486 k-points, 5 steps): 13 s on 4 vCPUs (AMD EPYC).", "r²SCAN single point with band energies (6 atoms, 484 k-points, bands at 241 k-points): 14 s on 4 vCPUs (AMD EPYC).", "r²SCAN single point with density of states (6 atoms, 200 k-points, 1,600-point k-mesh for the density of states): 16 s on 4 vCPUs (AMD EPYC).", "r²SCAN+SOC single point with density of states (6 atoms, 200 k-points, 1,600-point k-mesh for the density of states): 11 s on 16 vCPUs (AMD EPYC).", "Together these used 16 vCPU-minutes."]}}